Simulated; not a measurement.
{"formula": "LaAuN", "space_group": "I4/mmm", "property": "effective masses", "method": {"name": "r²SCAN without spin–orbit coupling or phonons, as the bare bands' conductivity masses, averaged over each edge's carriers at 300 K", "program": "The DFT code and BoltzTraP2 26.3.1", "known_error": "In our tests against HSE06 with spin–orbit coupling, r²SCAN's mean masses were 8% off for the electrons of 12 semiconductors and 13% off for the holes of nine, which were mostly too light."}, "notes": ["A carrier's mass is the harmonic mean over directions.", "The distance to the next band is the least at one k-point, among the states within 0.1 eV of the edge.", "Spin–orbit coupling on its heavy atoms can change the masses markedly.", "Coordinates of k are in the reciprocal axes of the conventional cell."], "caution": "The crystal's structure or ground state is in some doubt; see the notes after the results.", "values": {"electron_mass_mₑ": 0.54, "electron_masses_by_direction_mₑ": {"in the ab plane": 0.36, "along c": 35}, "electron_density_of_states_mass_mₑ": 1.1, "effective_density_of_conduction_states_at_300_K_per_cm3": 2.9e+19, "conduction_bottom_at": "zone-boundary point k = (0, 0, 1)", "distance_to_the_next_conduction_band_eV": 1.34, "hole_mass_mₑ": 0.35, "hole_masses_by_direction_mₑ": {"in the ab plane": 0.23, "along c": 40}, "hole_density_of_states_mass_mₑ": 1.0, "effective_density_of_valence_states_at_300_K_per_cm3": 2.6e+19, "valence_top_at": "zone-boundary point k = (0.5, 0.5, 0.5)", "distance_to_the_next_valence_band_eV": 0.46}, "structure": {"cell": {"a": 3.723, "c": 18.014}, "sites": [["La", "4e", 0, 0, 0.1767], ["Au", "4e", 0, 0, 0.4298], ["N", "4e", 0, 0, 0.3072]], "relaxed_in": "r²SCAN", "starting_structure": "a calculated one from the Alexandria database"}, "ground_state": {"method": "r²SCAN", "program": "dft", "energy_above_hull_meV_per_atom": 42, "magnetic_order": "none"}, "notes_on_the_results": {"notes": ["The remaining notes are on the crystal's structure and ground state.", "In r²SCAN, a gap as narrow as this crystal's is often half the real one, or less."]}, "run_times": {"this_property": ["r²SCAN single point with band energies, 5 runs (6 atoms, 243 k-points): from 9 s (bands at 1 k-point) to 21 s (bands at 247 k-points) on 4 vCPUs (Intel Xeon), summing to 69 s.", "r²SCAN single point with band energies, 2 runs (6 atoms, 243 k-points, bands at 320 k-points): 8 to 13 s each on 16 vCPUs (Intel Xeon).", "BoltzTraP2, band interpolation and Boltzmann transport (6 atoms, 3 bands, 722 irreducible k-points): 27 s on 4 vCPUs (AMD EPYC).", "Together these used 12 vCPU-minutes."]}}